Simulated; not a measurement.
{"formula": "GaTe", "space_group": "P-6m2", "property": "Bader charges", "method": {"name": "r²SCAN+rVV10, with Bader's analysis of the density", "program": "our DFT code", "known_error": "In our tests on over 100 crystals, our DFT code's and VASP's mean charges of an element differed by 0.01 e in the median, and by about 0.3 e at most, in perchlorates, where our DFT code's match a calculation with all the electrons."}, "notes": ["A Bader charge is not an oxidation state: in a salt it's usually smaller, and in an alloy it also counts how the atoms share the space.", "Our own script averages the atoms' charges, and gives any maximum of the density on a bond between two like atoms of a non-metal or metalloid to those atoms.", "The values leave out spin–orbit coupling.", "The remaining notes are on the crystal's structure and ground state.", "Without spin–orbit coupling, a narrow gap in r²SCAN+rVV10 of a compound of Sb, Te, Hg or Tl can be too wide as well as too narrow."], "structure": {"cell": {"a": 4.071, "c": 16.916}, "sites": [["Ga", "2g", 0, 0, 0.0717], ["Ga", "2h", "1/3", "2/3", 0.4283], ["Te", "2g", 0, 0, 0.354], ["Te", "2i", "2/3", "1/3", 0.1461]], "relaxed_in": "r²SCAN+rVV10", "starting_structure": "a calculated one from the Alexandria database"}, "values": {"mean_charges_e": {"Ga": 0.49, "Te": -0.49}, "mean_basin_volumes_Å3": {"Ga": 20.0, "Te": 40.7}}, "ground_state": {"method": "r²SCAN+rVV10", "program": "our DFT code", "energy_above_hull_meV_per_atom": 0, "magnetic_order": "none"}, "run_times": {"this_property": ["Our DFT code, r²SCAN+rVV10 single point with Bader charges (8 atoms, 243 k-points): 23 s on 4 vCPUs (AMD EPYC)."]}}